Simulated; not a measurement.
{"formula": "EuIrGe3", "space_group": "I4mm", "property": "the elastic constants, and the bulk, shear and Young's moduli", "method": {"name": "small strains, starting from the crystal as relaxed in optB88-vdW", "program": "VASP 6.6.1", "run_in": "optB88-vdW", "as_run": ["VASP strained the relaxed crystal, in optB88-vdW."], "in_general": "The cell is strained slightly along each independent direction, its atoms are relaxed, and the elastic constants are read from the stresses, in the ground state's own method and magnetic order. The moduli are Hill's means for a dense polycrystal at 0 K. They say how a perfect crystal gives at first, and nothing of when it yields or breaks. Our DFT code, VASP or ABINIT gives the forces and stresses, and our own scripts fit the constants to them. Outside our DFT code they also relax the atoms, and they correct VASP's stress for its cutoff."}, "notes": ["VASP strained the relaxed crystal, in optB88-vdW."], "structure": {"cell": {"a": 4.469, "c": 10.093}, "sites": [["Eu", "2a", 0, 0, 0], ["Ir", "2a", 0, 0, 0.3472], ["Ge", "2a", 0, 0, 0.5847], ["Ge", "4b", 0, 0.5, 0.2426]], "relaxed_in": "optB88-vdW", "starting_structure": "a calculated one from the Materials Project"}, "values": {"bulk_modulus_in_GPa": null, "shear_modulus_in_GPa": null, "Young's_modulus_in_GPa": null}, "notes_on_the_results": {"notes": ["Stiffness: no result. A strained cell's calculation didn't finish."]}, "run_times": {"this_calculation": ["The learned potential PET-OMat, finite-difference Hessian to precondition DFT's relaxation, 7 runs (10 atoms): 9 to 12 s each on 4 vCPUs (AMD EPYC), summing to 74 s.", "VASP, optB88-vdW relaxation in a fixed cell for the elastic constants, 6 runs (10 atoms, 11×11×11 k-mesh, spin-polarised): from 1.8 h (3 steps) to 4.8 h (4 steps) on 16 vCPUs, summing to 19 h.", "VASP, optB88-vdW relaxation in a fixed cell for the elastic constants, unfinished (10 atoms, 11×11×11 k-mesh, spin-polarised): 6.0 h on 16 vCPUs (Intel Xeon).", "Together these used 408 vCPU-hours."]}}